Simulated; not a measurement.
{"film": "amorphous In–Ga oxide (In:Ga = 1:5)", "defect": "one H in an oxygen vacancy", "method": "Plane-wave PAW DFT in VASP 6.6.1, with the potentials In_d, Ga_d_GW, Zn, O and H, at 450 eV, in a periodic amorphous cell of about 72 metal atoms, made self-consistent at the one k-point (¼, ¼, ¼). Each run begins with a rough one in PBEsol, which in a charged cell gives a BRMIX warning, as it starts from neutral atoms. Every run is a single point at a structure that r²SCAN relaxed in our DFT code, in a cell that a learned potential had quenched. A defect's structure is a minimum from a search about one site. It needn't be the lowest there, nor its charge the stable one. The cell has one defect for about 100 O, and a uniform background cancels any charge. Its O are matched to the perfect film's by the least movement, which also names any vacant site, and a distance from the defect is from the nearest of that site and its H. r²SCAN and LAK are meta-GGAs, and HSE06 is a screened hybrid. A hyperfine coupling, as ESR or ENDOR sees it, is between the cell's one unpaired electron and a nucleus, with the atoms at rest, scalar relativity and no spin–orbit coupling. It has an isotropic (Fermi contact) part and a dipolar one, and its principal values include both. The core's polarisation is included for O, and left out for the metals. The nuclear g-factors are 5.586 for ¹H, −0.758 for ¹⁷O, 1.231 for ¹¹⁵In, 1.344 for ⁶⁹Ga and 0.350 for ⁶⁷Zn, from PySCF's table. An atom's spin is that within its own sphere, so the atoms' spins add up to less than one, and H's small sphere holds only about 37% of a neutral H atom's. The spread is the share of the atoms over which the spin lies, by the participation ratio of their spins' sizes. The pattern's standard deviation is that in field of all the ESR lines together, resolved splittings included, from the couplings of all the cell's In, Ga and H, taken as those isotopes, over all directions, at a g of 2 and in a much greater field. It isn't one line's width, and where one nucleus gives most of it, ESR may see separate lines. In, Ga and Zn count as bonded to O within 2.65, 2.35 and 2.5 Å, and to H within 2.45, 2.2 and 2.25, and H to O within 1.3.", "film's_making": "The film is modelled by 8 cubic, periodic and stoichiometric cells of 180 atoms, with no surface and no hydrogen of their own. A learned potential cooled each from a melt, at 10 K/ps from 1,900 to 700 K, at no pressure. r²SCAN relaxed the cells to zero pressure, though a cube keeps a shear stress of about 1 GPa, and aged them: it put a vacancy (neutral, and +2) or a proton at each O, or a hydride beside each metal atom, relaxed, undid that and relaxed again, and kept any form that was over 0.04 eV lower with no O–O or metal–metal bond. A wider search can still find lower ones. A sputtered or ALD film isn't made so, and its structure may differ.", "known_errors": "Such a form is almost never the stable one, and many sites have none. Of about 2,100, 99% lay over the mean of the two neighbouring charges in HSE06, and a neutral H atom by 1.7 to 3.2 eV. In eight small radicals in r²SCAN, each element's largest principal values were on average within 3% of those of PySCF with all electrons. In another, whose spin lies in a p orbital of O, r²SCAN's isotropic part there was 50% too large, and HSE06's 4%. At a Zn with spin in its d shell, the core's term that is left out can exceed the isotropic coupling. In six defects' cells in r²SCAN, four k-points moved the largest isotropic coupling by at most 3%, though in three the gap closed, so a larger cell, which wasn't tried, might not hold the electron so. LAK's and HSE06's values are at r²SCAN's structure, and would differ at their own. No second code has repeated a film.", "lab_check": "Against the largest principal values at ten nuclei, of interstitial Zn in ZnSe, H in CaF₂, muonium in MgO and the radicals ZnH, GaO and InO, HSE06's median miss was 5%, with eight within 30%, which passes our bars of 15% and three quarters. r²SCAN's was 5%, and LAK's 6%. But the only Ga and In among them, in GaO and InO, were 46 and 68% too small in HSE06, 30 and 44% in r²SCAN, and 10 and 12% in LAK. We found no measured coupling of a vacancy, or in a film.", "series": "Hyperfine couplings: single H atoms in oxygen vacancies in amorphous In–Ga oxide (In:Ga = 1:5)", "cell": {"name": "cell 4, site 73", "atoms_with_no_defect": "In12 Ga60 O108", "side_Å": 13.06, "film's_density_g/cm³": 5.5}, "charge": "0", "hydrogen_is": "H on metal", "metals_about_the_vacant_site_in_the_perfect_film": "Ga3", "atoms_within_4_Å_of_the_defect_or_described_below,_by_their_numbers_in_this_cell,_xyz_in_Å": "the vacant site: -2.88 0.45 0.54; H 179: 0.00 0.00 0.00; Ga 42: 0.52 1.04 1.07; Ga 30: -2.28 1.92 0.25; O 148: -2.77 -1.27 0.80; Ga 69: -2.85 -0.50 -1.01; In 4: 0.73 -1.81 -0.91; Ga 61: -3.12 -0.56 2.47; O 79: -1.25 -1.28 -1.68; O 107: -1.06 1.80 1.73; O 143: 0.03 -2.34 1.08; O 155: 1.53 2.21 0.06; O 169: 2.54 -0.82 -0.50; O 177: -3.41 1.19 3.11; O 91: -3.73 3.05 0.64; O 75: -1.20 2.25 -1.16; O 106: 1.42 0.18 2.41; O 146: -3.13 0.84 -2.28; Ga 67: 2.87 1.06 -0.64; Ga 27: 0.59 2.71 -1.61; O 92: 1.76 1.38 -2.31; O 117: -4.01 -1.92 -1.54; In 3: 0.42 -1.59 3.00; O 97: -1.59 -0.97 3.39; Ga 17: -1.69 -2.89 1.01; Ga 21: -1.76 1.98 3.50; O 176: -4.46 -1.60 3.17; Ga 65: -5.45 3.04 -0.13; O 113: -5.78 0.28 -1.85; Ga 12: -1.07 -1.02 -3.50; O 84: -6.51 1.71 0.54; O 94: 0.80 -1.25 -3.63; Ga 47: -3.26 4.63 1.53", "electrons": "one more than O²⁻, OH⁻, H⁻ and H₂ need", "spin's_spread": {"r²SCAN": 0.035, "LAK": 0.034, "HSE06": 0.032}, "atom_with_the_most_spin_in_its_sphere": {"r²SCAN": "Ga 30", "LAK": "Ga 30", "HSE06": "Ga 30"}, "nuclei,_which_are_any_H_and_the_atoms_with_the_most_spin_or_contact_density": [{"nucleus": "¹H of atom 179", "neighbours_(and_how_many_O_each_metal_has)": "Ga at 1.58 Å (3 O), In at 2.16 Å (4 O); nearest O at 2.46 and 2.58 Å", "spin_in_s,_p_and_d": {"r²SCAN": "0.002 0.000 0.000", "LAK": "0.001 0.000 0.000", "HSE06": "0.001 0.000 0.000"}, "isotropic_coupling_MHz": {"r²SCAN": 6.4, "LAK": 5.8, "HSE06": 5.5}, "principal_values_MHz": {"r²SCAN": [4.3, 4.6, 10.4], "LAK": [3.6, 3.9, 9.7], "HSE06": [3.2, 3.5, 9.8]}}, {"nucleus": "⁶⁹Ga of atom 30", "neighbours": "O at 1.81, 1.88 and 1.93 Å; nearest metal Ga at 2.79 Å", "from_the_defect_Å": 1.62, "in_the_perfect_film": "O at 1.82, 1.85, 1.88 and 1.89 Å; nearest metal Ga at 3.14 Å", "moved_from_there_Å": 0.36, "spin_in_s,_p_and_d": {"r²SCAN": "0.104 0.105 0.012", "LAK": "0.107 0.106 0.011", "HSE06": "0.108 0.108 0.014"}, "isotropic_coupling_MHz": {"r²SCAN": 2032, "LAK": 2088, "HSE06": 2078}, "principal_values_MHz": {"r²SCAN": [1961, 1964, 2170], "LAK": [2013, 2016, 2236], "HSE06": [2005, 2008, 2222]}}, {"nucleus": "¹⁷O of atom 146", "neighbours_(and_how_many_O_each_metal_has)": "Ga at 1.86 Å (4 O), Ga at 1.98 Å (5 O), In at 2.17 Å (6 O)", "from_the_defect_Å": 2.86, "in_the_perfect_film": "Ga at 1.85 Å (4 O), Ga at 1.90 Å (5 O), In at 2.14 Å (6 O)", "moved_from_there_Å": 0.14, "spin_in_s,_p_and_d": {"r²SCAN": "0.007 0.096 0.000", "LAK": "0.008 0.098 0.000", "HSE06": "0.007 0.092 0.000"}, "isotropic_coupling_MHz": {"r²SCAN": -62, "LAK": -66, "HSE06": -59}, "principal_values_MHz": {"r²SCAN": [-43, -44, -101], "LAK": [-47, -48, -103], "HSE06": [-40, -41, -97]}}, {"nucleus": "¹⁷O of atom 148", "neighbours_(and_how_many_O_each_metal_has)": "Ga at 1.85 Å (4 O), Ga at 1.96 Å (4 O), Ga at 1.97 Å (4 O)", "from_the_defect_Å": 1.74, "in_the_perfect_film": "Ga at 1.85 Å (4 O), Ga at 1.99 Å (5 O), In at 2.25 Å (6 O)", "moved_from_there_Å": 0.94, "spin_in_s,_p_and_d": {"r²SCAN": "0.011 0.057 0.000", "LAK": "0.011 0.062 0.000", "HSE06": "0.012 0.054 0.000"}, "isotropic_coupling_MHz": {"r²SCAN": -105, "LAK": -106, "HSE06": -105}, "principal_values_MHz": {"r²SCAN": [-94, -94, -128], "LAK": [-95, -95, -128], "HSE06": [-94, -94, -128]}}, {"nucleus": "⁶⁹Ga of atom 69", "neighbours": "O at 1.86, 1.90, 1.91 and 1.97 Å; nearest metal Ga at 2.79 Å", "from_the_defect_Å": 1.82, "in_the_perfect_film": "O at 1.85, 1.85, 1.89 and 1.89 Å; nearest metal Ga at 2.97 Å", "moved_from_there_Å": 0.11, "spin_in_s,_p_and_d": {"r²SCAN": "0.021 0.027 0.015", "LAK": "0.019 0.024 0.015", "HSE06": "0.021 0.029 0.016"}, "isotropic_coupling_MHz": {"r²SCAN": 396, "LAK": 357, "HSE06": 391}, "principal_values_MHz": {"r²SCAN": [371, 376, 440], "LAK": [331, 334, 405], "HSE06": [366, 370, 438]}}, {"nucleus": "⁶⁹Ga of atom 17", "neighbours": "O at 1.81, 1.81, 1.82 and 1.96 Å; nearest metal Ga at 3.10 Å", "from_the_defect_Å": 3.5, "in_the_perfect_film": "O at 1.83, 1.84, 1.85 and 1.91 Å; nearest metal In at 3.05 Å", "moved_from_there_Å": 0.3, "spin_in_s,_p_and_d": {"r²SCAN": "0.003 0.005 0.001", "LAK": "0.003 0.005 0.001", "HSE06": "0.003 0.005 0.001"}, "isotropic_coupling_MHz": {"r²SCAN": 58.2, "LAK": 51.6, "HSE06": 47.7}, "principal_values_MHz": {"r²SCAN": [54.1, 54.5, 66.0], "LAK": [47.3, 47.6, 60.1], "HSE06": [43.8, 44.1, 55.2]}}, {"nucleus": "⁶⁹Ga of atom 47", "neighbours": "O at 1.84, 1.88, 1.94, 1.95 and 2.30 Å; nearest metal Ga at 2.81 Å", "from_the_defect_Å": 4.32, "in_the_perfect_film": "O at 1.82, 1.87, 1.89 and 1.91 Å; nearest metal Ga at 2.77 Å", "moved_from_there_Å": 0.64, "spin_in_s,_p_and_d": {"r²SCAN": "0.004 0.003 0.001", "LAK": "0.004 0.003 0.001", "HSE06": "0.003 0.003 0.001"}, "isotropic_coupling_MHz": {"r²SCAN": 76.0, "LAK": 68.4, "HSE06": 62.3}, "principal_values_MHz": {"r²SCAN": [73.6, 74.1, 80.4], "LAK": [65.7, 66.2, 73.3], "HSE06": [59.9, 60.4, 66.6]}}], "ESR_pattern's_standard_deviation_mT": {"whole": {"r²SCAN": 83.0, "LAK": 84.9, "HSE06": 84.7}, "without_the_nucleus_that_adds_most": {"r²SCAN": 16.9, "LAK": 15.1, "HSE06": 16.4}}, "run_times": ["r²SCAN single point with spin, and hyperfine couplings, in VASP (180 atoms): 1,649 s on 16 vCPUs (AMD EPYC).", "LAK single point with spin, and hyperfine couplings, in VASP (180 atoms): 2,549 s on 16 vCPUs (AMD EPYC).", "HSE06 single point with spin, and hyperfine couplings, in VASP (180 atoms): 3,374 s on 32 vCPUs (AMD EPYC)."]}